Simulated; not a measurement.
{"formula": "La2I5", "space_group": "P2_1/m", "property": "band gap and magnetic moments under pressure", "method": {"name": "r²SCAN+rVV10, from cells of slightly less and more volume with the shape and atoms relaxed, at 0 K", "program": "dft", "known_error": "In our tests of r²SCAN on nine mostly stiff crystals without moments, the gap's dE/d ln V was on average 1.0 eV from the measured one and its dE/dP 7 meV per GPa, though a soft crystal's error per GPa can be many times that, and those tests say nothing of a magnet's slopes."}, "notes": ["Its molecules, chains or layers are only weakly bound to one another, so the modulus, and any slope per GPa, is rough.", "The slopes leave out spin–orbit coupling, which can change them.", "The remaining notes are on the crystal's structure and ground state.", "r²SCAN+rVV10 can choose the wrong magnetic order, or give one to a crystal that really has none."], "caution": "Some of these results are doubtful; see the notes after them.", "values": {"gap_slope_with_pressure_meV_per_GPa": -74.7, "gap_slope_with_log_volume_eV": 1.34, "least_direct_gap_slope_with_log_volume_eV": 0.32, "log_moment_slope_with_log_volume": 0.18, "hydrostatic_bulk_modulus_GPa": 18.0}, "structure": {"cell": {"a": 8.665, "b": 4.431, "c": 14.588, "beta": 90.15}, "sites": [["La", "2e", 0.0797, 0.25, 0.3416], ["La", "2e", 0.5867, 0.25, 0.8415], ["I", "2e", 0.1424, 0.25, 0.1193], ["I", "2e", 0.1632, 0.25, 0.7264], ["I", "2e", 0.4535, 0.25, 0.321], ["I", "2e", 0.6498, 0.25, 0.0711], ["I", "2e", 0.8053, 0.25, 0.5085]], "relaxed_in": "r²SCAN+rVV10", "starting_structure": "a measured one from the Crystallography Open Database"}, "ground_state": {"method": "r²SCAN+rVV10", "program": "dft", "energy_above_hull_meV_per_atom": 0, "band_gap_eV": 0.49, "band_gap_with_spin_orbit_eV": 0.49, "magnetic_order": "antiferromagnetic", "kind_of_order_is_decided_in_this_method": false}, "notes_on_the_results": {"notes": ["With 2% less and more volume (steps of 0.02 in ln V), and the shape and atoms relaxed, in the same magnetic order, the pressure changes by +0.40 and −0.32 GPa, which is a bulk modulus of 18.0 GPa. Each 1% of volume changes a by 0.57%, b by 0.14% and c by 0.29%, and the angles too.", "The r²SCAN+rVV10 gap changes by −27 meV when squeezed and by +26 meV when stretched, so dE/d ln V is 1.34 eV and dE/dP is −74.7 meV per GPa.", "The least direct gap changes by −7 meV when squeezed and by +5 meV when stretched, so its dE/d ln V is 0.32 eV and its dE/dP is −17.7 meV per GPa.", "The integral of the spin density's size, which is 0.15 μB per atom, changes by −0.35% when squeezed and by +0.38% when stretched, so d ln m/d ln V is 0.18.", "A slope of under 1 eV in the volume is within the method's error, so even its sign is unsure.", "The remaining notes are on the crystal's structure and ground state.", "The magnetic order is undecided, since the lowest states are too close to rank with confidence.", "The gap depends on the order: in r²SCAN+rVV10 and on the same k-points, another state, with a net moment of 1.0 μB per formula unit, has a gap that is 0.19 eV narrower.", "In r²SCAN+rVV10, a gap as narrow as this crystal's is often half the real one, or less."]}, "run_times": {"this_property": ["r²SCAN+rVV10 relaxation in a fixed cell, 9 runs (28 atoms, 42 k-points, spin-polarised): from 58 s (3 steps) to 1.7 min (4 steps) on 16 vCPUs (AMD EPYC), summing to 12 min.", "r²SCAN+rVV10 single point with band energies, 3 runs (28 atoms, 42 k-points, spin-polarised): from 53 s (bands at 28 k-points) to 70 s (bands at 23 k-points) on 16 vCPUs (AMD EPYC), summing to 3.0 min.", "Together these used 3.9 vCPU-hours."]}}